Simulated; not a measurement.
{"subject": "3C-SiC with Ga on 0.926% of the C sites (4.5×10²⁰ cm⁻³)", "series": ["Dopants on 0.926% of the C sites of 3C-SiC (4.5×10²⁰ cm⁻³)", "Ga on C in 3C-SiC"], "host": {"name": "3C-SiC", "space_group": "F-43m", "conventional_vectors_ang": {"a": [4.357, 0.0, 0.0], "b": [0.0, 0.0, 4.357], "c": [0.0, -4.357, 0.0]}, "about": "Its lattice was relaxed beforehand in our DFT code, with r²SCAN.", "conduction_edge_at": "X", "valence_edge_at": "Γ"}, "cell": {"about": "One neutral dopant in a periodic cell with the undoped lattice, so the dopants form an ordered array, all of them substitutional, with no pairs, clusters or compensating defects. It doesn't show whether so much can be dissolved, or how much of it would be active in a real sample. In particular, one neutral dopant can't form a negative DX centre by taking another's electron.", "formula": "Si108C107Ga", "nearest_dopants_apart_ang": 13.1, "vectors_ang": [[13.07, 0.0, 0.0], [0.0, 13.07, 0.0], [0.0, 0.0, 13.07]]}, "structure": {"method": "r²SCAN in VASP 6.6.1 (our patched build), on a k-mesh of 3×3×3, through Γ, with our own optimiser. PBEsol first relaxed 6 starts with no symmetry in a cell of 64 atoms: the dopant on its site, with its neighbours moved out or in, with a bond broken in either of two ways, and shaken. r²SCAN then relaxed the lowest few there, each with the symmetry that it nearly had, and the best once more with no symmetry and a bond stretched. The lowest, and up to three others that might be lower at this concentration, were then relaxed in this cell. A form with less symmetry is taken only if it's lower by about 0.03 eV. In r²SCAN, a dopant whose valence differs from the replaced atom's began with a moment, and unless one is given lost it, or was lower without it. A hybrid's own relaxation, which wasn't run, might trap a carrier that this leaves free.", "site": "C site, beside 4 Si", "point_group": "-43m", "keeps_the_site's_symmetry": true, "dopant's_move_ang": 0.0, "bonds_ang": ["Si 2.172", "Si 2.172", "Si 2.172", "Si 2.172"], "moment_bohr_magnetons": 1.0, "the_replaced_atom's_bonds_ang": ["Si 1.887", "Si 1.887", "Si 1.887", "Si 1.887"], "atoms_near_the_dopant_ang": ["Ga 0.000 0.000 0.000", "Si -1.254 1.254 1.254", "Si -1.254 -1.254 -1.254", "Si 1.254 1.254 -1.254", "Si 1.254 -1.254 1.254", "C 0.002 2.240 2.240", "C -0.002 2.240 -2.240", "C -0.002 -2.240 2.240", "C 0.002 -2.240 -2.240", "C 2.240 0.002 2.240", "C 2.240 -0.002 -2.240", "C 2.240 2.240 0.002", "C 2.240 -2.240 -0.002", "C -2.240 -0.002 2.240", "C -2.240 0.002 -2.240", "C -2.240 2.240 -0.002", "C -2.240 -2.240 0.002", "Si -1.092 1.092 -3.278", "Si -1.092 3.278 -1.092", "Si -1.092 -3.278 1.092", "Si -1.092 -1.092 3.278", "Si 1.092 1.092 3.278", "Si 1.092 3.278 1.092", "Si 1.092 -3.278 -1.092", "Si 1.092 -1.092 -3.278", "Si 3.278 1.092 1.092", "Si 3.278 -1.092 -1.092", "Si -3.279 1.092 -1.092", "Si -3.279 -1.092 1.092"]}, "lattice_strain": {"method": "r²SCAN in VASP 6.6.1 (our patched build): the doped cell's stress, less the undoped cell's and corrected for the plane waves' cutoff and the forces left on its atoms, over the host's stiffness. This is the strain that would free the cell, to first order, averaged over the dopant's orientations. It includes the free carriers' own effect. The bands below are at the undoped lattice, and the gap's further change is the undoped host's under this strain, in r²SCAN.", "known_error": "Against measured lattices, for 17 dopants in Si, Ge, diamond, GaAs, GaSb and two oxides, the median error in the strain over the dopants' density was 0.25 Å³, or 9%, with every sign right, which passed our check. In those oxides, Nb's in SrTiO₃ was 1% too large, and Sn's in In₂O₃ 37% too small. It has no layered host.", "mean_linear_strain_percent": 0.249, "linear_strain_over_the_dopants'_density_ang3": 5.56, "gap's_further_change_eV": 0.005}, "bands": {"method": "Each method is a self-consistent run in VASP 6.6.1 (our patched build) on the structure above, with a Gaussian smearing of 0.08 eV and no spin–orbit coupling. Our own script unfolds its orbitals by projecting them on the host's Bloch states. A doped cell's band edge is where most of the weight of the host's edge state has gone, so the dopant's own states may lie in the gap beyond it. Where the dopant splits degenerate states, an edge or valley is the mean of those that fold onto one k-point of the cell. Changes are from the same cell with no dopant, and an edge's own shift is against the mean potential at the cores of the host's atoms beyond the dopant's neighbours. A share on an atom is that of the weight within all the atoms' spheres. Carriers count as free where over half of their orbital (or 35%, if that gives a whole number of them) lies on the host's few states nearest the edge, or nearly all on its nearest dozen, and the edge itself holds some. Two filled orbitals that share one such state evenly count as one. The plane waves reach 430 eV, with the PAW files C_GW, Ga_d_GW and Si_GW. The array folds host states near the valence edge onto each other, and the dopant's self-consistent potential mixes them. The scattering potential is the root-mean-square matrix element between those that first become nearly level, about 0.05 eV from the edge and 0.48 Å⁻¹ apart, times the cell's volume. Where a second band is nearly level at the same wavevector, the mean includes the element with it too, which may be zero by symmetry. In the Born approximation the rate of scattering between them goes as its square. It isn't a mobility, and says nothing of scattering between other states. It's left out where the dopant mixes them strongly with further levels. Levels are from the doped cell's valence edge, and their ranges are over the k-points that were run. The dopant's own are the states with over a quarter of their weight on it, within the energies that were looked at.", "known_error": "Which of a dopant's carriers are bound, and its own levels, weren't checked against measurements, and one dopant in a cell can't be a mixture of charge states. Mo on 6.25% of In₂O₃'s In sites has no free electrons here in HSE06, though measured Mo-doped films have 2 to 5×10²⁰ cm⁻³. In our tests on F in ZnO and Al in Si, a cutoff of 620 eV with finer grids moved the meta-GGAs' change of gap, Fermi level and mass by at most 1%. For Al in 54 atoms of Si, a finer k-mesh moved HSE06's by 3%, 1% and under 1%. The array's shape matters. For 147 dopants in two shapes of cell, scaled to one concentration, r²SCAN's change of gap differed by a median of 0.012 eV (28% of it), and for one in ten by over 0.04 eV, or more than its own size.", "r²SCAN, a meta-GGA": {"k_mesh": "4×4×4, shifted off Γ", "spin": "It was started with a moment, and the array's moments are all parallel. An edge's level is the two spins' mean.", "outcome": "It gives no free carriers to the host's bands. The Fermi level lies in a partly filled band of the dopant's own making.", "moment_bohr_magnetons": {"cell": 1.0, "in_the_dopant's_sphere": 0.22, "in_its_neighbours'": 0.16}, "undoped_gap_eV": 1.72, "gap_change_eV": 0.083, "conduction_edge": {"shift_eV": 0.011, "weight_kept_percent": 99, "on_the_dopant_percent": 1.0, "split_in_the_minority_spin_between": [{"shift_eV": -0.031, "weight_percent": 33}, {"shift_eV": 0.035, "weight_percent": 66}], "minority_spin_over_majority_eV": 0.005}, "valence_edge": {"shift_eV": -0.072, "weight_kept_percent": 85, "on_the_dopant_percent": 0.8, "split_in_the_majority_spin_between": [{"shift_eV": -0.077, "weight_percent": 85}, {"shift_eV": 0.791, "weight_percent": 12}], "minority_spin_over_majority_eV": 0.009}, "valence_band_at_the_level_that_one_hole_for_each_dopant_would_reach": {"slope_over_the_undoped_band's": 0.97, "at_each_pair_of_k_points": [0.98, 0.98, 0.97, 0.95], "with_only_the_seven_nearest_put_down_to_the_array": 0.96, "with_the_array's_own_slowing": 0.92, "weight_kept_percent": 79, "on_the_dopant_percent": 0.4, "on_the_replaced_atom_when_undoped_percent": 0.7}, "scattering_potential_for_holes_eV_ang3": 91.0, "impurity_bands_in_the_gap": [{"spin": "majority", "mean_eV": 0.8, "range_eV": [0.73, 0.86], "filled_percent": 100, "on_the_dopant_percent": 29, "on_its_neighbours_percent": 23, "can_hold_electrons": 3}, {"spin": "minority", "mean_eV": 1.06, "range_eV": [1.0, 1.12], "filled_percent": 67, "on_the_dopant_percent": 30, "on_its_neighbours_percent": 25, "can_hold_electrons": 3}], "dopant's_own_levels": [{"shell": "p", "lies": "in the gap", "spin": "majority", "mean_eV": 0.8, "range_eV": [0.75, 0.85], "filled_percent": 100, "on_the_dopant_percent": 29}, {"shell": "p", "lies": "in the gap", "spin": "minority", "mean_eV": 1.06, "range_eV": [1.01, 1.11], "filled_percent": 67, "on_the_dopant_percent": 30}], "energies_looked_at_eV": [-1.2, 5.3]}, "TASK, a meta-GGA made for band gaps": {"k_mesh": "4×4×4, shifted off Γ", "spin": "It was started with a moment, and the array's moments are all parallel. An edge's level is the two spins' mean.", "outcome": "It gives no free carriers to the host's bands. The Fermi level lies in a partly filled band of the dopant's own making.", "moment_bohr_magnetons": {"cell": 1.0, "in_the_dopant's_sphere": 0.23, "in_its_neighbours'": 0.17}, "undoped_gap_eV": 1.99, "gap_change_eV": 0.083, "conduction_edge": {"shift_eV": 0.009, "weight_kept_percent": 99, "on_the_dopant_percent": 1.1, "split_in_the_minority_spin_between": [{"shift_eV": -0.042, "weight_percent": 33}, {"shift_eV": 0.038, "weight_percent": 66}], "minority_spin_over_majority_eV": 0.006}, "valence_edge": {"shift_eV": -0.074, "weight_kept_percent": 85, "on_the_dopant_percent": 0.8, "split_in_the_majority_spin_between": [{"shift_eV": -0.079, "weight_percent": 85}, {"shift_eV": 0.86, "weight_percent": 12}], "minority_spin_over_majority_eV": 0.01}, "valence_band_at_the_level_that_one_hole_for_each_dopant_would_reach": {"slope_over_the_undoped_band's": 0.97, "at_each_pair_of_k_points": [0.98, 0.98, 0.97, 0.95], "with_only_the_seven_nearest_put_down_to_the_array": 0.96, "with_the_array's_own_slowing": 0.92, "weight_kept_percent": 79, "on_the_dopant_percent": 0.4, "on_the_replaced_atom_when_undoped_percent": 0.7}, "scattering_potential_for_holes_eV_ang3": 95.0, "impurity_bands_in_the_gap": [{"spin": "majority", "mean_eV": 0.87, "range_eV": [0.8, 0.94], "filled_percent": 100, "on_the_dopant_percent": 29, "on_its_neighbours_percent": 23, "can_hold_electrons": 3}, {"spin": "minority", "mean_eV": 1.15, "range_eV": [1.1, 1.21], "filled_percent": 67, "on_the_dopant_percent": 30, "on_its_neighbours_percent": 25, "can_hold_electrons": 3}], "dopant's_own_levels": [{"shell": "p", "lies": "in the gap", "spin": "majority", "mean_eV": 0.87, "range_eV": [0.82, 0.93], "filled_percent": 100, "on_the_dopant_percent": 29}, {"shell": "p", "lies": "in the gap", "spin": "minority", "mean_eV": 1.15, "range_eV": [1.11, 1.2], "filled_percent": 67, "on_the_dopant_percent": 30}], "energies_looked_at_eV": [-1.2, 5.6]}, "LAK, a meta-GGA made for gaps and bonding": {"k_mesh": "4×4×4, shifted off Γ", "spin": "It was started with a moment, and the array's moments are all parallel. An edge's level is the two spins' mean.", "outcome": "It gives no free carriers to the host's bands. The Fermi level lies in a partly filled band of the dopant's own making.", "moment_bohr_magnetons": {"cell": 1.0, "in_the_dopant's_sphere": 0.25, "in_its_neighbours'": 0.16}, "undoped_gap_eV": 2.135, "gap_change_eV": 0.074, "conduction_edge": {"shift_eV": 0.003, "weight_kept_percent": 99, "on_the_dopant_percent": 1.1, "split_in_the_minority_spin_between": [{"shift_eV": -0.05, "weight_percent": 33}, {"shift_eV": 0.032, "weight_percent": 66}], "minority_spin_over_majority_eV": 0.005}, "valence_edge": {"shift_eV": -0.071, "weight_kept_percent": 86, "on_the_dopant_percent": 0.8, "split_in_the_majority_spin_between": [{"shift_eV": -0.076, "weight_percent": 86}, {"shift_eV": 0.841, "weight_percent": 11}], "minority_spin_over_majority_eV": 0.01}, "valence_band_at_the_level_that_one_hole_for_each_dopant_would_reach": {"slope_over_the_undoped_band's": 0.96, "at_each_pair_of_k_points": [0.98, 0.98, 0.97, 0.95], "with_only_the_seven_nearest_put_down_to_the_array": 0.96, "with_the_array's_own_slowing": 0.92, "weight_kept_percent": 80, "on_the_dopant_percent": 0.4, "on_the_replaced_atom_when_undoped_percent": 0.7}, "scattering_potential_for_holes_eV_ang3": 89.0, "impurity_bands_in_the_gap": [{"spin": "majority", "mean_eV": 0.85, "range_eV": [0.79, 0.91], "filled_percent": 100, "on_the_dopant_percent": 29, "on_its_neighbours_percent": 24, "can_hold_electrons": 3}, {"spin": "minority", "mean_eV": 1.17, "range_eV": [1.12, 1.22], "filled_percent": 67, "on_the_dopant_percent": 30, "on_its_neighbours_percent": 26, "can_hold_electrons": 3}], "dopant's_own_levels": [{"shell": "p", "lies": "in the gap", "spin": "majority", "mean_eV": 0.85, "range_eV": [0.81, 0.9], "filled_percent": 100, "on_the_dopant_percent": 29}, {"shell": "p", "lies": "in the gap", "spin": "minority", "mean_eV": 1.17, "range_eV": [1.13, 1.21], "filled_percent": 67, "on_the_dopant_percent": 30}], "energies_looked_at_eV": [-1.2, 5.7]}, "no_result": {"HSE06": "It wasn't run in this cell."}, "agreement": "The methods agree on the number of free carriers. At the undoped lattice the gap widens in r²SCAN, TASK and LAK."}, "run_times": ["PBEsol relaxation of a doped cell in VASP, 6 runs (64 atoms): 119 to 367 s each on 8 vCPUs (AMD EPYC).", "r²SCAN relaxation of a doped cell in VASP (64 atoms): 1,031 s on 16 vCPUs (AMD EPYC).", "r²SCAN relaxation of a doped cell in VASP, 3 runs (64 to 216 atoms): 1,220 to 5,832 s each on 32 vCPUs (AMD EPYC).", "r²SCAN stress of the doped cell in VASP (216 atoms): 2,506 s on 32 vCPUs (AMD EPYC).", "r²SCAN stress of the undoped cell in VASP (216 atoms): 1,620 s on 32 vCPUs (AMD EPYC).", "r²SCAN bands of the doped cell in VASP (216 atoms): 3,529 s on 32 vCPUs (AMD EPYC).", "r²SCAN bands of the undoped cell in VASP (216 atoms): 1,839 s on 32 vCPUs (AMD EPYC).", "TASK bands of the doped cell in VASP (216 atoms): 3,280 s on 32 vCPUs (AMD EPYC).", "TASK bands of the undoped cell in VASP (216 atoms): 2,108 s on 32 vCPUs (AMD EPYC).", "LAK bands of the doped cell in VASP (216 atoms): 3,629 s on 32 vCPUs (AMD EPYC).", "LAK bands of the undoped cell in VASP (216 atoms): 2,272 s on 32 vCPUs (AMD EPYC)."]}